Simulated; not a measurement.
{"fragment": "Ta((CH3)3CN)(CH3NCH2)(N(CH3)2)2", "formula": "TaC10H26N4", "face": "TaSi₂(10-12)", "about": "Part of a network of reactions for the thermal atomic layer deposition of TaSi2 on itself. The slab was cut from the crystal at rev-vdW-DF2's lattice (a = 4.800, c = 6.586 Å), and is 7.6 Å thick, with its lowest 52% of atoms held and Si outermost. In rev-vdW-DF2 it had the lowest surface energy of 24 endings of 6 low-index faces that aren't polar, each in its smallest cell, at chemical potentials midway between those of the film's equilibria with its two neighbouring solids. In rev-vdW-DF2's tests of this slab with Cl, CO and an adatom, a finer k-mesh than the energies' moved an energy of adsorption by up to 0.009 eV (0.6%), a wider cell (where the site was the same) by 0.01 eV (0.7%), and more held layers by 0.06 eV (3.8%), where the percentages are of those energies' mean size.", "method": "Plane-wave PAW DFT. rev-vdW-DF2 made the structures and vibrations, from starts that learned potentials proposed, and r²SCAN+rVV10, optB88-vdW and RPBE are single points on those structures. optB88-vdW is close kin to rev-vdW-DF2, so their agreement shows little, and RPBE has no dispersion, so it binds large fragments too weakly. A star marks what is adsorbed. Each fragment is alone in its cell on a clean face, where a film that grows is crowded and rough. Energies are electronic, with no zero-point energy unless they say so. The slab is Ta36Si80, with its lowest 60 atoms held, in a cell of 2.04 nm² by 27.5 Å, with a dipole correction. Its k-mesh is 2×2 shifted for structures and 2×2 shifted for energies, which are extrapolated from a Gaussian smearing of 0.2 eV. Each energy had a search for lower electronic states. rev-vdW-DF2's also tested for a magnet, and the other methods have spin only where it found one. Free molecules and solids were relaxed in rev-vdW-DF2 too, in cells and meshes of their own, and each method has one cutoff for them and the slab. Atoms count as bonded within 1.22 times the sum of their covalent radii plus 0.1 Å, and hollows of different stacking aren't told apart. Wavenumbers are with the slab held still, so by the reduced mass the stretch of a bond to one of its atoms is too low, by up to about half where that atom is much the lighter.", "search": "The learned potential PET-MAD relaxed 112 starts, which were made by docking it at random sites. It then tried 96 changes to the lowest. Another learned potential relaxed 144 more starts. DFT relaxed 4 of the proposed structures.", "known_errors": ["Against 9 binding energies of H, O and small molecules on Ru, Rh and Ir, derived from measurements, the mean absolute error was 0.33 eV (29% of the mean size) in rev-vdW-DF2, 0.49 (43%) in r²SCAN+rVV10, 0.33 (29%) in optB88-vdW and 0.29 (25%) in RPBE. In rev-vdW-DF2, all of them were too strong. RPBE's error is mostly that of NH₃ and two alkanes, which it binds too weakly or not at all. In rev-vdW-DF2, 7 differences between them of over 0.2 eV (0.61 on average) were 25% off, and 100% had the right sign. So rev-vdW-DF2 missed our pass mark (0.2 eV and 25%, with differences under 50% off and 85% right in sign). Trends between faces are barely tested. No measured case had a halogen, a precursor or a large ligand, or was on Mo or a compound.", "In all 26 whole reactions that were checked against tabulated enthalpies (of metal halides, carbonyls and RuO₄), all four methods put the way from the gaseous precursor to the film too far uphill, by a mean 1.6 to 1.9 eV a molecule (47% to 57% of the mean size). Their spread doesn't show this error, and how it's shared among the steps is unknown.", "A random 75 early fragments were searched again, about three times as hard and from another seed. In rev-vdW-DF2 that found a state over 0.1 eV lower (3% of a mean formation energy) in 6 of them, by at most 0.8 eV. The larger ones among them had had about 50 to 65 starts on PET-MAD, where later ones have 112."], "first_starts_that_became_something_else_on_PET-MAD": {"Ta((CH3)3CN)(CH3NCH2)(N(CH3)2)* + N(CH3)2*": 10, "Ta((CH3)3CN)(N(CH3)2)2* + CH3NCH2*": 4, "Ta(CH3C(CH3)2NN(CH2)CH3)(N(CH3)2)2*": 1, "Ta(CH3NCH2)(N(CH3)2)2* + (CH3)3CN*": 1, "others": 1}, "formation_energy_eV": {"reaction": "Ta(solid) + 10 CH4(g) + 4 NH3(g) → Ta((CH3)3CN)(CH3NCH2)(N(CH3)2)2* + 13 H2(g)", "rev-vdW-DF2": 5.65, "r²SCAN+rVV10": 6.5, "optB88-vdW": 5.19, "RPBE": 10.36, "range": "5.17 eV, 75% of their mean size (1.31 eV without RPBE)", "signs": "agree"}, "in_rev-vdW-DF2": {"bonded": "Ta to 1 Si and 1 Ta; C to 1 Si; N to 1 Ta; N to 1 Si", "bonds_to_the_slab_Å": {"Ta1–Si(s)": [2.87], "Ta1–Ta(s)": [3.21], "C2–Si(s)": [1.93], "N5–Ta(s)": [2.3], "N37–Si(s)": [1.89]}, "own_bonds_Å": {"Ta1–N5": 2.2, "C2–N5": 1.5, "N5–C6": 1.48, "C10–C14": 1.54, "C14–C15": 1.53, "C14–C19": 1.54, "Ta1–N23": 1.78, "C14–N23": 1.45, "Ta1–N28": 2.0, "C24–N28": 1.46, "N28–C29": 1.46, "Ta1–N37": 2.38, "C33–N37": 1.49, "N37–C38": 1.49}, "bader_charge_e": -0.89, "bader_charges_e": {"Ta1": 2.15, "C2": -0.35, "N5": -1.17, "C6": 0.3, "C10": 0.03, "C14": 0.39, "C15": 0.02, "C19": 0.03, "N23": -1.13, "C24": 0.3, "N28": -1.11, "C29": 0.34, "C33": 0.28, "N37": -1.36, "C38": 0.28}, "work_function_eV": {"clean": 4.95, "with_it": 3.84}, "d_band_centre_of_the_bonded_atoms_when_clean_eV": 0.62, "largest_move_of_a_slab_atom_Å": 0.34, "poses_and_their_eV_above_it_on_the_structures_mesh": [["Ta to 1 Si and 1 Ta; C to 1 Si; N to 1 Ta; N to 1 Si", 0.0], ["Ta to 3 Si; C to 1 Si and 1 Ta; H to 1 Ta; N to 1 Si (×2)", 0.14], ["Ta to 2 Si and 1 Ta; C to 1 Si; N to 1 Ta; N to 1 Si", 0.21], ["Ta to 3 Si and 2 Ta; C to 1 Si; N to 1 Ta; N to 1 Si (×2)", 0.21]], "structure_Å": "Ta1 0.00 0.00 2.10; C2 2.29 -2.23 1.68; H3 2.89 -2.46 2.57; H4 1.35 -2.81 1.74; N5 1.99 -0.77 1.58; C6 3.13 -0.08 2.23; H7 3.17 -0.37 3.30; H8 4.08 -0.36 1.75; H9 3.03 1.01 2.17; C10 -2.01 -1.87 5.04; H11 -2.92 -1.51 4.54; H12 -2.30 -2.67 5.73; H13 -1.59 -1.04 5.63; C14 -0.99 -2.40 4.01; C15 -1.65 -3.51 3.18; H16 -0.95 -3.92 2.44; H17 -2.53 -3.13 2.63; H18 -1.98 -4.33 3.83; C19 0.24 -2.96 4.75; H20 0.96 -3.37 4.03; H21 0.74 -2.17 5.33; H22 -0.06 -3.76 5.44; N23 -0.58 -1.31 3.15; C24 1.06 2.68 3.15; H25 1.02 2.89 2.07; H26 0.47 3.45 3.67; H27 2.11 2.79 3.47; N28 0.56 1.34 3.47; C29 0.58 1.15 4.91; H30 -0.05 1.89 5.42; H31 1.61 1.28 5.30; H32 0.23 0.14 5.17; C33 -2.10 2.44 2.18; H34 -1.31 3.07 1.75; H35 -1.96 2.36 3.27; H36 -3.07 2.91 1.97; N37 -2.05 1.07 1.58; C38 -3.21 0.31 2.13; H39 -3.21 -0.71 1.73; H40 -3.13 0.28 3.22; H41 -4.16 0.80 1.84; Ta(s) 1.54 -0.50 -0.67; Si(s) -0.81 -1.73 -0.04; Si(s) 3.00 -2.71 -0.05; Si(s) -2.05 1.18 -0.31"}, "run_times": ["a search for a fragment's poses with the learned potential PET-MAD (157 atoms): 1,508 s on 16 vCPUs (AMD EPYC).", "relaxations with a learned potential, and not DFT (157 atoms): 20 s on one shared H100.", "rev-vdW-DF2 relaxation of a slab, 5 runs (116 to 157 atoms): 125 to 3,041 s each on 16 vCPUs (AMD EPYC, Intel Xeon).", "rev-vdW-DF2 single point on a slab, with a search for lower electronic states, 3 runs (116 to 157 atoms): 71 to 527 s each on 16 vCPUs (AMD EPYC).", "r²SCAN+rVV10 single point on a slab, with a search for lower electronic states, 2 runs (116 to 157 atoms): 283 to 717 s each on 16 vCPUs (AMD EPYC, Intel Xeon).", "optB88-vdW single point on a slab, with a search for lower electronic states, 2 runs (116 to 157 atoms): 76 to 196 s each on 16 vCPUs (Intel Xeon).", "RPBE single point on a slab, with a search for lower electronic states, 2 runs (116 to 157 atoms): 64 to 84 s each on 16 vCPUs (AMD EPYC).", "rev-vdW-DF2 force constants of an adsorbate by finite differences in the DFT code, 7 runs (157 atoms): 1,356 to 3,481 s each on 16 vCPUs (AMD EPYC, Intel Xeon)."]}